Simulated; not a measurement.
{"formula": "Mn3O4", "space_group": "I4_1/amd", "property": "the electronic and static permittivities, Born charges and optical vibrations at Γ", "method": {"name": "the dielectric response, starting from the crystal as relaxed in PBEsol", "program": "our DFT code", "run_in": "PBEsol", "as_run": ["Our DFT code calculated the response to a field and the vibrations at Γ by perturbation theory in PBEsol, for the relaxed crystal, in its magnetic order and averaged over that order's domains."], "by_quantity": ["birefringence: PBEsol, of the electrons alone, at long wavelengths; in size", "refractive index: PBEsol, of the electrons alone, at long wavelengths"], "in_general": "Perturbation theory gives the electronic permittivity and, except in most magnets, the Born charges. Where it can't take the ground state's functional, another stands in. Harmonic vibrations give the ions' part. Against measurements, r²SCAN's electronic permittivity was typically 5% off (HSE06's 2%), at worst 31% high or 66% low, and the top frequency 3%. Across 120 crystals, r²SCAN's static permittivity was typically 4% off below 20, and 21% above. Our DFT code gives the electrons' response and force constants. A repeat uses VASP. Our own scripts take slopes where runs give only forces or Berry phases, impose symmetry and sum rules, find the modes, and apply Gonze and Lee's formulas.", "caveats": ["In our tests r²SCAN's ε∞ was 7% above measurement in GaAs, but 29% in Cu₂O, whose band edge has d states."]}, "notes": ["Our DFT code calculated the response to a field and the vibrations at Γ by perturbation theory in PBEsol, for the relaxed crystal, in its magnetic order and averaged over that order's domains."], "caution": "Some of these results are doubtful; see the notes after them.", "values": {"electronic_permittivity": 10.1, "static_permittivity": 16.9, "refractive_index": 3.179, "birefringence": 0.375, "lowest_optical_vibration_at_Γ_in_cm⁻¹": 114, "highest_vibration_at_Γ_without_the_longitudinal_shift_in_cm⁻¹": 599, "highest_vibration_at_Γ_with_the_longitudinal_shift_in_cm⁻¹": 619}, "structure": {"origin_choice": 2, "cell": {"a": 5.687, "c": 9.299}, "sites": [["Mn", "4a", 0, 0.75, 0.125], ["Mn", "8d", 0, 0, 0.5], ["O", "16h", 0, 0.0246, 0.2558]], "relaxed_in": "PBEsol", "starting_structure": "a measured one from the Crystallography Open Database"}, "notes_on_the_results": {"notes": ["Electronic permittivity ε∞, with the ions held: 10.88 in the plane of a and b and 8.55 along c, with a mean of 10.10. Well below the gap and above the vibrations, the mean gives a refractive index of 3.179, and the birefringence is 0.375, with the lower index for a field along c. In PBEsol, whose gaps are usually too narrow, the least direct gap is only 0.74 eV, so the index and the figures that follow from it may be too large. In our tests r²SCAN's ε∞ was 7% above measurement in GaAs, but 29% in Cu₂O, whose band edge has d states.", "Born charges in e, as means over directions: Mn1 +2.17, Mn2 +3.07 (principal values +2.04, +2.32 and +4.84), O −2.07 (principal values −2.62, −2.12 and −1.49).", "Static permittivity, with the ions free and the cell held: 17.0 in the plane of a and b and 16.6 along c, with a mean of 16.9. Of the 6.75 that the ions add to the mean, 2.88 comes from the vibration at 481 cm⁻¹ (kinetic energy 66% O and 34% Mn) and 1.86 from that at 250 cm⁻¹ (66% O and 34% Mn). The lowest vibration that adds 0.1 or more is at 145 cm⁻¹ (93% Mn), and adds 0.11. The polar vibrations' mean frequency, weighted by what each adds and taken over inverse squares, is 297 cm⁻¹. That leaves out those under 145 cm⁻¹, which together add only 0.05.", "Optical vibrations at Γ, without the longitudinal shift, run from 114 to 599 cm⁻¹, and number 39. The lowest one's kinetic energy is 82% Mn and 18% O, and the highest one's 84% O and 16% Mn. With the field that a long polar wave brings, the highest frequency in any direction is 619 cm⁻¹, and that vibration's kinetic energy is 71% O and 29% Mn."], "on_the_method": {"caveats": ["In PBEsol, whose gaps are usually too narrow, the least direct gap is only 0.74 eV, so the index and the figures that follow from it may be too large."]}}, "run_times": {"this_calculation": ["Our DFT code, PBEsol DFPT Γ-point phonons, permittivity and Born charges with their ground state (14 atoms, 245 k-points, 384-point k-mesh for the field's response in a reduced basis, spin-polarised): 12 min on 16 vCPUs (AMD EPYC)."]}}